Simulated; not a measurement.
{"formula": "Ba8AuBi5", "space_group": "I-4", "property": "Bader charges", "method": {"name": "r²SCAN+rVV10, with Bader's analysis of the density", "program": "our DFT code", "known_error": "In our tests on over 100 crystals, our DFT code's and VASP's mean charges of an element differed by 0.01 e in the median, and by about 0.3 e at most, in perchlorates, where our DFT code's match a calculation with all the electrons."}, "notes": ["A Bader charge is not an oxidation state: in a salt it's usually smaller, and in an alloy it also counts how the atoms share the space.", "Our own script averages the atoms' charges, and gives any maximum of the density on a bond between two like atoms of a non-metal or metalloid to those atoms.", "The values leave out spin–orbit coupling.", "The remaining notes are on the crystal's structure and ground state.", "The ground state's two gaps alone don't show whether spin–orbit coupling has inverted the bands.", "Without spin–orbit coupling, the gap in r²SCAN+rVV10 of a compound of Pb, Bi or Po can be far wider than the real one, as it is in PbTe and Bi₂Te₃.", "With spin–orbit coupling a gap in r²SCAN+rVV10 is usually too narrow, unless the bands are inverted, so it needn't be nearer the real one than the gap without."], "values": {"mean_charges_e": {"Ba": 1.24, "Au": -1.01, "Bi": -1.78}, "mean_basin_volumes_Å3": {"Ba": 31.4, "Au": 47.2, "Bi": 57.3}}, "structure": {"cell": {"a": 10.54, "c": 10.526}, "sites": [["Ba", "8g", 0.074, 0.181, 0.3108], ["Ba", "8g", 0.074, 0.3264, 0.9501], ["Au", "2a", 0, 0, 0], ["Bi", "2c", 0, 0.5, 0.25], ["Bi", "8g", 0.1281, 0.2514, 0.6291]], "relaxed_in": "r²SCAN+rVV10", "starting_structure": "a calculated one from the Alexandria database"}, "ground_state": {"method": "r²SCAN+rVV10", "program": "our DFT code", "energy_above_hull_meV_per_atom": 11, "magnetic_order": "none"}, "run_times": {"this_property": ["Our DFT code, r²SCAN+rVV10 single point with Bader charges (14 atoms, 4×4×4 k-mesh): 66 s on 4 vCPUs (AMD EPYC)."]}}